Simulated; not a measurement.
{"formula": "WMo2Se2S4", "space_group": "P3m1", "property": "band gap", "method": {"name": "HSE06, without phonons or spin–orbit coupling, but for the values that name the coupling", "program": "dft", "known_error": "In our tests on 27 semiconductors to which it gave under 1 eV, HSE06 missed the measured gap by 0.2 eV on average."}, "notes": ["The change that spin–orbit coupling makes to the gap is from HSE06 made self-consistent with it.", "In our tests on 16 gaps under 4 eV, HSE06 with the coupling was 0.2 eV narrower than measured on average, and it can be 1 eV narrower in an ionic crystal."], "caution": "The crystal's structure or ground state is in some doubt; see the notes after the results.", "structure": {"cell": {"a": 3.214, "c": 19.592}, "sites": [["W", "1a", 0, 0, 0], ["Mo", "1a", 0, 0, 0.3573], ["Mo", "1b", "1/3", "2/3", 0.6729], ["Se", "1b", "1/3", "2/3", 0.0866], ["Se", "1b", "1/3", "2/3", 0.9134], ["S", "1a", 0, 0, 0.5942], ["S", "1a", 0, 0, 0.7517], ["S", "1b", "1/3", "2/3", 0.2786], ["S", "1b", "1/3", "2/3", 0.436]], "relaxed_in": "r²SCAN+rVV10", "starting_structure": "a calculated one from the Alexandria database"}, "values": {"band_gap_eV": 0.98, "gap_type": "direct", "valence_top_at": "H", "conduction_bottom_at": "H", "least_direct_gap_eV": 0.98, "band_gap_with_spin_orbit_eV": 0.68, "least_direct_gap_with_spin_orbit_eV": 0.68}, "ground_state": {"method": "r²SCAN+rVV10", "program": "dft", "energy_above_hull_meV_per_atom": 41, "band_gap_eV": 0.72, "band_gap_with_spin_orbit_eV": 0.49, "magnetic_order": "none"}, "notes_on_the_results": {"notes": ["The conduction bands are as low at K, to within 0.01 eV.", "The remaining notes are on the crystal's structure and ground state.", "Another structure of this formula, one from the Materials Project in space group P3m1 too but with its atoms arranged differently, lies 6 meV per atom below the crystal."]}, "run_times": {"this_property": ["HSE06 single point with band energies, 2 runs (9 atoms, bands at 3 k-points): 21 s (25 k-points) and 63 s (144 k-points) on 16 vCPUs (AMD EPYC).", "HSE06 single point (9 atoms, 144 k-points): 24 s on 16 vCPUs (AMD EPYC).", "HSE06+SOC single point with band energies (9 atoms, 25 k-points, bands at 3 k-points): 2.3 min on 16 vCPUs (AMD EPYC).", "Together these used 66 vCPU-minutes."]}}